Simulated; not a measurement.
{"formula": "CsAuBr3", "space_group": "I4/mmm", "property": "the band gap in LAK, TASK, mTASK or HLE17, semilocal stand-ins for a hybrid", "method": {"name": "a meta-GGA made for gaps, starting from the crystal as relaxed in r²SCAN+rVV10", "program": "VASP 6.6.1", "settings": {"functional": "TASK"}, "run_in": "TASK", "in_general": "Each meta-GGA is self-consistent on the ground state's structure and magnetic order, without spin–orbit coupling. In our tests against measured gaps, mean errors for s–p semiconductors and wide-gap insulators were: TASK +0.1 and −0.5 eV, mTASK +0.4 and +0.5, LAK −0.2 and −2.4, HLE17 −0.3 and −1.7, and r²SCAN −0.6 and −2.5. All were low for oxides with empty d shells, and TASK averaged −0.7 in oxides and fluorides. VASP gives the levels, and our own scripts find the band edges. Any check in GPAW calls Libxc through a wrapper of our own for LAK and HLE17, and makes some of its PAW files afresh."}, "values": {"band_gap_in_TASK_in_eV": 0.49, "excess_of_the_least_direct_gap_over_the_band_gap_in_TASK_in_eV": 0.04}, "structure": {"cell": {"a": 7.677, "c": 11.26}, "sites": [["Cs", "4d", 0, 0.5, 0.25], ["Au", "2a", 0, 0, 0], ["Au", "2b", 0, 0, 0.5], ["Br", "4e", 0, 0, 0.2174], ["Br", "8h", 0.2704, 0.2704, 0]], "relaxed_in": "r²SCAN+rVV10", "starting_structure": "a calculated one from the Materials Project"}, "notes_on_the_results": {"notes": ["Band gap in TASK, by VASP, on the structure that r²SCAN+rVV10 gave: 0.49 eV, indirect, from a point near k = (0.42, 0, 0.02) to a point near k = (0.49, 0, 0.08). At their nearest, the two edges' k-points lie 0.07 Å⁻¹ apart. The least direct gap is 0.53 eV, at a point near k = (0.46, 0, 0.03). Here k is in the reciprocal axes of the conventional cell.", "Band gap in r²SCAN+rVV10 itself, by our DFT code in the ground state: 0.42 eV, indirect, from a point near k = (0.4, 0, 0) to a point near k = (0.49, 0, 0.08)."]}, "run_times": {"this_calculation": ["VASP, TASK ground state and band-edge search (10 atoms, 75 k-points): 14 min on 16 vCPUs (AMD EPYC)."]}}